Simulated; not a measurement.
{"material": "amorphous La₀.₉Sc₀.₁O₁.₅ on Si", "family": "amorphous insulators on silicon, germanium and other cubic channels", "design": {"channel": "Si", "host": "La", "guest": "Sc", "share": 0.1, "nitrogen": 0}, "what": "one periodic stack of amorphous La₀.₉Sc₀.₁O₁.₅ and Si(001), with two interfaces", "formula": "La36Sc4O76Si88", "method": "A stack is periodic, with two abrupt interfaces on Si(001), and has no native oxide, interlayer, hydrogen or fixed charge. The insulator has just enough extra anions to take the electrons of the faces' cut bonds. The insulator was melted and quenched between the faces by the learned potential PET-MAD, with every mass set to 25 u, under restraints that keep the channel whole, its back bonds free of anions, the anions apart and the film unpolarised. Then r²SCAN relaxed it for up to about eight steps at one k-point, with the channel's inner planes held, and lined up the two sides by the potentials at their atoms. The insulator's edges are medians over 6 cells of the glass alone, which PET-MAD quenched and r²SCAN relaxed. They are from PBE0 with 1/ε∞ of exact exchange, in one snapshot of PET-MAD's zero-point and 300 K vibrations. The channel's edges are HSE06's at r²SCAN's lattice, with the valence edge raised as spin–orbit coupling raises r²SCAN's. The code is our DFT code, but for the channel's lattice and spin–orbit shift and the glass's ε∞, which are VASP's.", "check_against_measurements": {"summary": "This method failed its check, against internal photoemission from one group on 12 channels and photoemission from seven groups on silicon. Between channels, a change in the insulator's conduction edge over the channel's valence edge was 0.68 eV off (root mean square), where 0.5 was allowed and predicting no change gives 0.70. A change of insulator was 0.69 eV off for electrons, against 0.64, and 0.87 for holes, against 0.92. Without silica, both were about twice as far off as predicting no change. Against internal photoemission, the conduction edges of insulators other than silica lay 0.5 eV too low on silicon, on average, and 0.5 eV too high on germanium. Barriers for holes were 0.7 eV too high on average, and Al₂O₃'s and HfO₂'s on silicon 0.9 to 2.3 eV too high. Nine of the alloy channels weren't compared, SiGe among them. The channel's gap, which the barrier for electrons subtracts, is unchecked, as are the density, the permittivity and the bonds.", "properties": {}}, "caveats": ["The potential feels no long-range field, and it sets where the ions near the interface end up, and so the interface's dipole. Melting eight pairs again in r²SCAN moved their mean barriers by up to 0.7 eV, and the standard errors leave that out.", "A stack has a gap if r²SCAN gives it over 0.3 eV at its one k-point. The others are averaged in, and the mean is unsound if they are the majority.", "By our own rule, a cell is partly crystallised if its cations' strongest Bragg peak is over half a perfect crystal's. Glassy ones have 0.15 to 0.4 of it, and some lie between.", "The hybrid's gaps of these glasses can miss those of real films by about 2 eV either way. Silica's is 9.9 eV against a measured 8.9 (Afanas'ev and Stesmans, 2000)."], "against_photoemission": "This very pair wasn't compared. In the check's LaScO₃ on Si, the insulator's conduction edge over the channel's valence edge is 0.18 eV below one group's measured value, and the barrier for holes is within 0.1 eV of what follows from that group's gap of the insulator. This design may miss by another amount.", "this_stack": {"electron_barrier_ev": 1.185, "hole_barrier_ev": 2.688, "r2scan_gap_at_one_k_point_ev": 1.237}, "mean_of_all_stacks": {"electron_barrier_ev": 1.607, "hole_barrier_ev": 2.267, "percent_with_a_gap": 100.0}, "partly_crystallised": false, "strongest_bragg_peak_of_the_cations": 0.316, "mean_atom_of_the_channel_faces": {"bonds_to_insulator_anions": 2.0, "bonds_to_insulator_cations": 0.0, "bonds_along_the_face": 0.0, "share_with_under_four_bonds": 0.0}, "largest_force_left_ev_angstrom": 0.142, "quench_ps": 13.8, "structure_from_learned_potential": {"lattice_angstrom": [[10.88, 0.0, 0.0], [0.0, 10.88, 0.0], [0.0, 0.0, 32.537]], "sites_fractional": [["Si", 0.014, 0.0356, 0.4187], ["Si", 0.2429, 0.2274, 0.418], ["Si", 0.0385, 0.5037, 0.4194], ["Si", 0.2323, 0.7247, 0.4236], ["Si", 0.5294, 0.0103, 0.4225], ["Si", 0.7238, 0.2325, 0.4221], ["Si", 0.5145, 0.5196, 0.4136], ["Si", 0.7375, 0.7209, 0.4116], ["Si", 0.1413, 0.3723, 0.3751], ["Si", 0.382, 0.1124, 0.3789], ["Si", 0.1229, 0.8751, 0.3822], ["Si", 0.3706, 0.6311, 0.3758], ["Si", 0.6213, 0.3688, 0.3765], ["Si", 0.8704, 0.1349, 0.3773], ["Si", 0.6315, 0.8761, 0.3764], ["Si", 0.8837, 0.607, 0.3758], ["Si", 0.001, 0.2544, 0.335], ["Si", 0.249, 0.9948, 0.3367], ["Si", 0.001, 0.7503, 0.3366], ["Si", 0.2545, 0.5025, 0.3332], ["Si", 0.4952, 0.2459, 0.3351], ["Si", 0.754, 0.0028, 0.3346], ["Si", 0.5003, 0.7544, 0.3347], ["Si", 0.7487, 0.4933, 0.3342], ["Si", 0.125, 0.125, 0.2926], ["Si", 0.375, 0.375, 0.2926], ["Si", 0.125, 0.625, 0.2926], ["Si", 0.375, 0.875, 0.2926], ["Si", 0.625, 0.125, 0.2926], ["Si", 0.875, 0.375, 0.2926], ["Si", 0.625, 0.625, 0.2926], ["Si", 0.875, 0.875, 0.2926], ["Si", 0.0, 0.0, 0.2508], ["Si", 0.25, 0.25, 0.2508], ["Si", 0.0, 0.5, 0.2508], ["Si", 0.25, 0.75, 0.2508], ["Si", 0.5, 0.0, 0.2508], ["Si", 0.75, 0.25, 0.2508], ["Si", 0.5, 0.5, 0.2508], ["Si", 0.75, 0.75, 0.2508], ["Si", 0.125, 0.375, 0.209], ["Si", 0.375, 0.125, 0.209], ["Si", 0.125, 0.875, 0.209], ["Si", 0.375, 0.625, 0.209], ["Si", 0.625, 0.375, 0.209], ["Si", 0.875, 0.125, 0.209], ["Si", 0.625, 0.875, 0.209], ["Si", 0.875, 0.625, 0.209], ["Si", 0.0, 0.25, 0.1672], ["Si", 0.25, 0.0, 0.1672], ["Si", 0.0, 0.75, 0.1672], ["Si", 0.25, 0.5, 0.1672], ["Si", 0.5, 0.25, 0.1672], ["Si", 0.75, 0.0, 0.1672], ["Si", 0.5, 0.75, 0.1672], ["Si", 0.75, 0.5, 0.1672], ["Si", 0.125, 0.125, 0.1254], ["Si", 0.375, 0.375, 0.1254], ["Si", 0.125, 0.625, 0.1254], ["Si", 0.375, 0.875, 0.1254], ["Si", 0.625, 0.125, 0.1254], ["Si", 0.875, 0.375, 0.1254], ["Si", 0.625, 0.625, 0.1254], ["Si", 0.875, 0.875, 0.1254], ["Si", 0.0019, 0.9992, 0.0813], ["Si", 0.2526, 0.2519, 0.0849], ["Si", 0.9963, 0.5027, 0.0829], ["Si", 0.2536, 0.7522, 0.0831], ["Si", 0.5045, 0.9943, 0.0833], ["Si", 0.7527, 0.2512, 0.0817], ["Si", 0.5004, 0.4987, 0.0829], ["Si", 0.7537, 0.7512, 0.0826], ["Si", 0.1321, 0.3819, 0.044], ["Si", 0.3835, 0.1294, 0.0447], ["Si", 0.1363, 0.8785, 0.039], ["Si", 0.3847, 0.6329, 0.0413], ["Si", 0.6297, 0.3817, 0.0394], ["Si", 0.8821, 0.1295, 0.0381], ["Si", 0.6327, 0.8744, 0.0392], ["Si", 0.8775, 0.6311, 0.0385], ["Si", 0.0346, 0.2434, 0.0004], ["Si", 0.2469, 0.0341, 0.0005], ["Si", 0.029, 0.735, 0.9975], ["Si", 0.2414, 0.523, 0.003], ["Si", 0.5242, 0.2291, 0.0016], ["Si", 0.7403, 0.0164, 0.9966], ["Si", 0.5254, 0.7346, 0.996], ["Si", 0.733, 0.5267, 0.9962], ["O", 0.2005, 0.3568, 0.8871], ["La", 0.5254, 0.0331, 0.9179], ["Sc", 0.6436, 0.6971, 0.6718], ["O", 0.5883, 0.5776, 0.6292], ["La", 0.0744, 0.0034, 0.7709], ["O", 0.6236, 0.6251, 0.9816], ["O", 0.2913, 0.469, 0.9603], ["La", 0.2708, 0.3488, 0.8201], ["O", 0.8524, 0.4539, 0.6059], ["O", 0.4741, 0.7971, 0.6718], ["O", 0.4079, 0.9016, 0.8769], ["O", 0.643, 0.6507, 0.7331], ["La", 0.068, 0.2255, 0.5053], ["O", 0.1216, 0.1399, 0.4295], ["La", 0.0331, 0.5102, 0.6425], ["O", 0.7351, 0.9605, 0.7208], ["O", 0.9618, 0.945, 0.6194], ["La", 0.0688, 0.5094, 0.9139], ["O", 0.9556, 0.659, 0.8723], ["O", 0.9293, 0.6079, 0.5266], ["O", 0.1928, 0.3733, 0.5398], ["O", 0.0073, 0.3003, 0.9554], ["La", 0.9561, 0.2634, 0.8305], ["La", 0.4113, 0.7079, 0.8343], ["O", 0.7358, 0.1406, 0.6367], ["O", 0.5318, 0.1813, 0.7773], ["Sc", 0.5948, 0.2617, 0.8391], ["La", 0.0504, 0.7027, 0.8096], ["O", 0.7676, 0.3014, 0.4631], ["O", 0.4579, 0.1671, 0.6721], ["O", 0.6286, 0.7034, 0.8385], ["La", 0.7966, 0.2645, 0.9251], ["O", 0.1107, 0.8139, 0.5468], ["O", 0.652, 0.3825, 0.713], ["O", 0.6324, 0.126, 0.9876], ["O", 0.7065, 0.8466, 0.6327], ["La", 0.4943, 0.7096, 0.4962], ["O", 0.1339, 0.6238, 0.9852], ["O", 0.286, 0.2681, 0.4637], ["O", 0.0088, 0.0572, 0.6985], ["O", 0.1193, 0.6253, 0.4353], ["La", 0.9232, 0.9055, 0.8934], ["O", 0.4651, 0.7988, 0.9564], ["O", 0.0807, 0.4117, 0.7959], ["O", 0.1344, 0.1318, 0.988], ["O", 0.9509, 0.1296, 0.89], ["O", 0.6244, 0.1234, 0.4342], ["La", 0.7036, 0.3631, 0.6435], ["La", 0.7516, 0.2014, 0.7419], ["O", 0.8334, 0.6473, 0.6716], ["La", 0.7876, 0.0028, 0.5807], ["O", 0.2254, 0.0573, 0.6103], ["La", 0.7663, 0.5469, 0.8561], ["La", 0.3174, 0.2293, 0.6197], ["O", 0.3055, 0.0123, 0.9548], ["O", 0.1726, 0.151, 0.8238], ["O", 0.9655, 0.1171, 0.5621], ["La", 0.6987, 0.8122, 0.7833], ["La", 0.3177, 0.809, 0.7354], ["O", 0.2323, 0.8479, 0.8029], ["La", 0.5025, 0.481, 0.7561], ["La", 0.4011, 0.6914, 0.6056], ["O", 0.2501, 0.6387, 0.8799], ["La", 0.8333, 0.5224, 0.7323], ["O", 0.0045, 0.7883, 0.9522], ["La", 0.7749, 0.6519, 0.5795], ["La", 0.0977, 0.3238, 0.7286], ["O", 0.3213, 0.337, 0.7435], ["La", 0.369, 0.0224, 0.8186], ["La", 0.978, 0.1677, 0.6429], ["O", 0.848, 0.635, 0.7908], ["O", 0.9564, 0.0108, 0.4636], ["Sc", 0.1, 0.9793, 0.5739], ["O", 0.2916, 0.7524, 0.4679], ["O", 0.9085, 0.4003, 0.8817], ["O", 0.8081, 0.839, 0.5426], ["O", 0.8803, 0.3208, 0.6875], ["O", 0.4659, 0.4915, 0.4596], ["O", 0.4707, 0.2507, 0.9555], ["La", 0.5909, 0.9889, 0.6697], ["O", 0.4872, 0.864, 0.7832], ["O", 0.1851, 0.0633, 0.5234], ["La", 0.1535, 0.5968, 0.538], ["O", 0.1261, 0.9396, 0.8935], ["O", 0.9473, 0.1896, 0.7653], ["O", 0.4213, 0.203, 0.8666], ["O", 0.4375, 0.203, 0.5593], ["O", 0.0808, 0.8166, 0.7323], ["O", 0.6254, 0.622, 0.4263], ["La", 0.7947, 0.5115, 0.4801], ["La", 0.1564, 0.147, 0.9076], ["O", 0.667, 0.1255, 0.8742], ["O", 0.9993, 0.4331, 0.4609], ["O", 0.7957, 0.7425, 0.4566], ["O", 0.7471, 0.331, 0.8028], ["O", 0.1982, 0.6121, 0.6085], ["O", 0.7694, 0.9791, 0.9495], ["O", 0.7948, 0.4661, 0.9566], ["O", 0.3568, 0.627, 0.7677], ["O", 0.3756, 0.5832, 0.5405], ["O", 0.6544, 0.5852, 0.5273], ["La", 0.3824, 0.0176, 0.5258], ["O", 0.0428, 0.5154, 0.7109], ["La", 0.3944, 0.3745, 0.5151], ["La", 0.2553, 0.8063, 0.9259], ["La", 0.426, 0.4028, 0.9092], ["O", 0.4849, 0.9464, 0.4648], ["O", 0.4695, 0.4423, 0.8262], ["O", 0.4545, 0.8355, 0.5559], ["Sc", 0.4062, 0.1804, 0.7316], ["La", 0.9256, 0.8634, 0.684], ["O", 0.6378, 0.3791, 0.8872], ["La", 0.9589, 0.8191, 0.4953], ["O", 0.1381, 0.3163, 0.6524], ["O", 0.9352, 0.8866, 0.8157], ["O", 0.2979, 0.0412, 0.7451]]}, "structure_after_r2scan": {"lattice_angstrom": [[10.88, 0.0, 0.0], [0.0, 10.88, 0.0], [0.0, 0.0, 32.537]], "sites_fractional": [["Si", 0.0002, 0.0294, 0.4116], ["Si", 0.2284, 0.2188, 0.4172], ["Si", 0.0323, 0.5142, 0.4202], ["Si", 0.2294, 0.7379, 0.4191], ["Si", 0.5274, 0.0151, 0.4258], ["Si", 0.7316, 0.2297, 0.4227], ["Si", 0.5147, 0.5152, 0.4153], ["Si", 0.7388, 0.7174, 0.4156], ["Si", 0.1348, 0.3748, 0.3772], ["Si", 0.3797, 0.113, 0.38], ["Si", 0.1188, 0.8759, 0.377], ["Si", 0.3735, 0.6306, 0.3768], ["Si", 0.624, 0.3687, 0.3781], ["Si", 0.8641, 0.1369, 0.3729], ["Si", 0.631, 0.8761, 0.3806], ["Si", 0.8785, 0.6093, 0.3756], ["Si", 0.0012, 0.2567, 0.3342], ["Si", 0.2509, 0.9975, 0.3353], ["Si", 0.9974, 0.7471, 0.3348], ["Si", 0.2531, 0.5016, 0.3343], ["Si", 0.4959, 0.2456, 0.3359], ["Si", 0.7481, 0.9984, 0.3343], ["Si", 0.5027, 0.7552, 0.3358], ["Si", 0.7476, 0.4924, 0.3341], ["Si", 0.125, 0.125, 0.2926], ["Si", 0.375, 0.375, 0.2926], ["Si", 0.125, 0.625, 0.2926], ["Si", 0.375, 0.875, 0.2926], ["Si", 0.625, 0.125, 0.2926], ["Si", 0.875, 0.375, 0.2926], ["Si", 0.625, 0.625, 0.2926], ["Si", 0.875, 0.875, 0.2926], ["Si", 0.0, 0.0, 0.2508], ["Si", 0.25, 0.25, 0.2508], ["Si", 0.0, 0.5, 0.2508], ["Si", 0.25, 0.75, 0.2508], ["Si", 0.5, 0.0, 0.2508], ["Si", 0.75, 0.25, 0.2508], ["Si", 0.5, 0.5, 0.2508], ["Si", 0.75, 0.75, 0.2508], ["Si", 0.125, 0.375, 0.209], ["Si", 0.375, 0.125, 0.209], ["Si", 0.125, 0.875, 0.209], ["Si", 0.375, 0.625, 0.209], ["Si", 0.625, 0.375, 0.209], ["Si", 0.875, 0.125, 0.209], ["Si", 0.625, 0.875, 0.209], ["Si", 0.875, 0.625, 0.209], ["Si", 0.0, 0.25, 0.1672], ["Si", 0.25, 0.0, 0.1672], ["Si", 0.0, 0.75, 0.1672], ["Si", 0.25, 0.5, 0.1672], ["Si", 0.5, 0.25, 0.1672], ["Si", 0.75, 0.0, 0.1672], ["Si", 0.5, 0.75, 0.1672], ["Si", 0.75, 0.5, 0.1672], ["Si", 0.125, 0.125, 0.1254], ["Si", 0.375, 0.375, 0.1254], ["Si", 0.125, 0.625, 0.1254], ["Si", 0.375, 0.875, 0.1254], ["Si", 0.625, 0.125, 0.1254], ["Si", 0.875, 0.375, 0.1254], ["Si", 0.625, 0.625, 0.1254], ["Si", 0.875, 0.875, 0.1254], ["Si", 0.9995, 0.999, 0.0815], ["Si", 0.2495, 0.2529, 0.0847], ["Si", 0.9933, 0.5033, 0.0841], ["Si", 0.2502, 0.7538, 0.0828], ["Si", 0.5002, 0.9981, 0.0833], ["Si", 0.7498, 0.2516, 0.0818], ["Si", 0.4999, 0.4985, 0.0829], ["Si", 0.7505, 0.7528, 0.0832], ["Si", 0.1198, 0.3771, 0.045], ["Si", 0.3774, 0.1307, 0.0432], ["Si", 0.1286, 0.8772, 0.0374], ["Si", 0.3784, 0.6295, 0.0424], ["Si", 0.6269, 0.3801, 0.0384], ["Si", 0.8722, 0.1234, 0.0391], ["Si", 0.6246, 0.8737, 0.0406], ["Si", 0.8722, 0.6288, 0.04], ["Si", 0.0162, 0.2403, 0.0013], ["Si", 0.2353, 0.0371, 0.9999], ["Si", 0.0214, 0.7252, 0.9975], ["Si", 0.233, 0.5155, 0.0062], ["Si", 0.5195, 0.2292, 0.9996], ["Si", 0.7308, 0.0104, 0.9967], ["Si", 0.5157, 0.7361, 0.9978], ["Si", 0.7276, 0.5315, 0.996], ["O", 0.1543, 0.359, 0.8865], ["La", 0.4892, 0.0408, 0.915], ["Sc", 0.5839, 0.6921, 0.6682], ["O", 0.5334, 0.5673, 0.6272], ["La", 0.0292, 0.9909, 0.7698], ["O", 0.6185, 0.6311, 0.9833], ["O", 0.2864, 0.4477, 0.9666], ["La", 0.2126, 0.3382, 0.8178], ["O", 0.7824, 0.4319, 0.6125], ["O", 0.419, 0.7903, 0.6666], ["O", 0.3804, 0.8957, 0.8748], ["O", 0.5807, 0.6345, 0.7275], ["La", 0.0179, 0.1984, 0.5036], ["O", 0.1055, 0.1312, 0.4262], ["La", 0.9874, 0.4809, 0.6359], ["O", 0.6761, 0.9364, 0.7111], ["O", 0.9149, 0.9319, 0.6193], ["La", 0.0059, 0.5036, 0.9166], ["O", 0.926, 0.6404, 0.8665], ["O", 0.8981, 0.5611, 0.5428], ["O", 0.1575, 0.3317, 0.5427], ["O", 0.9754, 0.2915, 0.9566], ["La", 0.9006, 0.2413, 0.8302], ["La", 0.3726, 0.6983, 0.8314], ["O", 0.6807, 0.122, 0.6243], ["O", 0.4752, 0.1698, 0.7755], ["Sc", 0.5444, 0.2663, 0.8374], ["La", 0.0043, 0.6881, 0.7996], ["O", 0.7941, 0.2874, 0.4638], ["O", 0.4079, 0.1575, 0.6666], ["O", 0.5858, 0.6836, 0.8308], ["La", 0.7488, 0.2663, 0.9247], ["O", 0.1197, 0.7789, 0.5457], ["O", 0.5802, 0.3605, 0.7094], ["O", 0.625, 0.1208, 0.9865], ["O", 0.6505, 0.8319, 0.6187], ["La", 0.4629, 0.6908, 0.4951], ["O", 0.1303, 0.6175, 0.9873], ["O", 0.2652, 0.2469, 0.4645], ["O", 0.9639, 0.0491, 0.6975], ["O", 0.1192, 0.6362, 0.4323], ["La", 0.9017, 0.8898, 0.8934], ["O", 0.4503, 0.8031, 0.9596], ["O", 0.0216, 0.3873, 0.7919], ["O", 0.1227, 0.1354, 0.9886], ["O", 0.9157, 0.1168, 0.8903], ["O", 0.6267, 0.127, 0.4359], ["La", 0.6233, 0.3359, 0.6408], ["La", 0.6897, 0.1841, 0.7418], ["O", 0.7757, 0.6513, 0.6678], ["La", 0.7432, 0.9807, 0.5675], ["O", 0.1979, 0.0123, 0.5946], ["La", 0.7275, 0.5315, 0.8467], ["La", 0.2523, 0.1985, 0.6111], ["O", 0.2895, 0.0152, 0.9537], ["O", 0.1245, 0.1398, 0.8232], ["O", 0.9174, 0.1142, 0.5614], ["La", 0.6498, 0.7958, 0.7755], ["La", 0.275, 0.8019, 0.7327], ["O", 0.1873, 0.8372, 0.8022], ["La", 0.4391, 0.4665, 0.752], ["La", 0.3447, 0.6835, 0.6008], ["O", 0.2739, 0.6213, 0.8895], ["La", 0.7726, 0.5055, 0.7234], ["O", 0.9861, 0.7547, 0.9502], ["La", 0.7346, 0.6347, 0.5857], ["La", 0.034, 0.2945, 0.7254], ["O", 0.2605, 0.3167, 0.7407], ["La", 0.3235, 0.0141, 0.817], ["La", 0.9054, 0.1493, 0.6392], ["O", 0.8024, 0.6237, 0.7805], ["O", 0.9287, 0.9983, 0.4539], ["Sc", 0.0411, 0.9349, 0.5705], ["O", 0.2716, 0.7885, 0.4637], ["O", 0.8618, 0.3878, 0.8803], ["O", 0.8746, 0.8555, 0.5405], ["O", 0.8086, 0.2884, 0.6899], ["O", 0.4615, 0.4744, 0.4599], ["O", 0.4774, 0.2571, 0.9526], ["La", 0.5395, 0.9795, 0.6566], ["O", 0.4422, 0.8541, 0.7793], ["O", 0.1075, 0.0117, 0.5137], ["La", 0.1126, 0.5564, 0.5363], ["O", 0.1005, 0.9318, 0.8973], ["O", 0.8828, 0.1598, 0.7667], ["O", 0.3796, 0.1865, 0.8672], ["O", 0.3896, 0.1763, 0.5557], ["O", 0.0359, 0.8009, 0.7311], ["O", 0.6233, 0.6199, 0.4304], ["La", 0.7841, 0.508, 0.4856], ["La", 0.1186, 0.1441, 0.9073], ["O", 0.6363, 0.1413, 0.8737], ["O", 0.9982, 0.4632, 0.4659], ["O", 0.8119, 0.7265, 0.4592], ["O", 0.6925, 0.3309, 0.7998], ["O", 0.1593, 0.5741, 0.6069], ["O", 0.7652, 0.9653, 0.951], ["O", 0.7911, 0.4782, 0.955], ["O", 0.2959, 0.6163, 0.766], ["O", 0.3376, 0.5614, 0.5362], ["O", 0.631, 0.592, 0.527], ["La", 0.3178, 0.9836, 0.5231], ["O", 0.9813, 0.4867, 0.7041], ["La", 0.3642, 0.3505, 0.5146], ["La", 0.2435, 0.7994, 0.9275], ["La", 0.38, 0.4127, 0.9066], ["O", 0.4796, 0.9577, 0.4686], ["O", 0.4169, 0.4226, 0.8219], ["O", 0.4215, 0.8167, 0.5511], ["Sc", 0.3558, 0.1684, 0.7271], ["La", 0.8797, 0.8531, 0.6831], ["O", 0.5932, 0.3904, 0.8833], ["La", 0.0007, 0.8229, 0.4844], ["O", 0.0749, 0.2872, 0.6474], ["O", 0.8962, 0.8712, 0.8126], ["O", 0.2497, 0.0296, 0.7426]]}, "definitions": "The barrier for holes is the channel's valence edge less the insulator's, and that for electrons is the insulator's conduction edge less the channel's. By our own rule, the glass's valence edge passes over one filled level for every 20 anions, which in oxides usually puts it 0.2 to 0.7 eV under the highest, and with nitrogen can put it further. Its conduction edge passes over up to as many empty levels that are spread over fewer than ten atoms.", "run_times": ["r²SCAN and HSE06 on the channel's crystal in our DFT code (8 atoms): 26 s on 16 vCPUs (Intel Xeon).", "melt, quench and vibrations of the glass with PET-MAD, 6 runs (95 atoms): 1,626 to 1,825 s each on 4 vCPUs (AMD EPYC).", "r²SCAN relaxation of the glass in our DFT code, 6 runs (95 atoms): 167 to 710 s each on 16 vCPUs (AMD EPYC, Intel Xeon).", "levels of the glass in our DFT code, once with HSE06 and twice with dielectric-dependent PBE0, 6 runs (95 atoms): 281 to 521 s each on 16 vCPUs (AMD EPYC).", "melt and quench of the insulator on the channel with PET-MAD, 10 runs (204 atoms): 516 to 939 s each on 16 vCPUs (AMD EPYC, Intel Xeon).", "r²SCAN relaxation of the stack in our DFT code, 10 runs (204 atoms): 164 to 266 s each on 16 vCPUs (AMD EPYC, Intel Xeon)."]}